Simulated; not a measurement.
{"formula": "YMoC2", "space_group": "Pnma", "property": "surface energy and work function", "of": {"face": "(1 0 1)", "termination": "Y, with C at 0.20 Å and Y at 0.88 Å beneath it as cut"}, "method": {"name": "r²SCAN on a slab", "program": "dft", "known_error": "In our r²SCAN tests, work functions were 0.2 eV too low on average and up to 0.7 (37 faces of 16 crystals), and five elements' mean surface energies within 21% of measurement; compounds' are untested."}, "notes": ["The surface stress is rough: in our test on one face of a metal, it went from 0.8 to 1.9 N/m with the mesh and the thickness.", "The cut breaks 24.2 Y–C (2.46 to 2.62 Å), 24.2 Y–Mo (3.21 to 3.39 Å), 9.7 Y–Y (3.56 Å) and 4.8 Mo–C (2.03 Å) bonds per nm², for the two new faces together.", "The slab is bare and stoichiometric. A learned potential (PET-OMat) chose its cut and starting positions, from which r²SCAN relaxed it. A reconstruction may have been missed, and no other thickness was tried."], "caution": "Some of these results are doubtful; see the notes after them.", "structure": {"cell": {"a": 5.704, "b": 3.394, "c": 10.758}, "sites": [["Y", "4c", 0.0873, 0.25, 0.1378], ["Mo", "4c", 0.4011, 0.25, 0.8897], ["C", "4c", 0.1573, 0.25, 0.7526], ["C", "4c", 0.221, 0.25, 0.4821]], "relaxed_in": "r²SCAN", "starting_structure": "a calculated one from the Materials Project", "slab": {"atoms": 48, "thickness_A": 15.1, "surface_cell": {"a": 3.39, "b": 12.18, "gamma": 90.0}}}, "values": {"surface_energy_J_per_m2": 1.64, "work_function_eV": 2.64, "tensile_surface_stress_averaged_over_directions_N_per_m": -3.3, "outer_atoms_move_out_from_slab_middle_A": {"Y": -0.2}}, "ground_state": {"method": "r²SCAN", "program": "dft", "energy_above_hull_meV_per_atom": 29, "magnetic_order": "none"}, "notes_on_the_results": {"notes": ["Relaxing forms new C–C bonds of 1.42 Å.", "It moves C atoms by up to 1.2 Å, so the values are of a face that has rearranged, and may no longer end as it was cut."]}, "run_times": {"this_property": ["The learned potential PET-OMat, first guess at the structure, which DFT may not use (16 atoms): 11 s on 4 vCPUs (AMD EPYC).", "The learned potential PET-OMat, screening and relaxations of candidate slabs, 3 runs (at most 112 atoms): from 26 s (1 face) to 4.2 min (14 faces) on 16 vCPUs, summing to 5.8 min.", "r²SCAN relaxation in a fixed cell (48 atoms, 33 k-points, cell with vacuum, 7 steps): 4 s on one H100 GPU.", "r²SCAN relaxation in a fixed cell, 2 runs (cell with vacuum): 18 s (16 atoms, 77 k-points, 6 steps) and 85 s (32 atoms, 44 k-points, 8 steps) on 16 vCPUs (AMD EPYC).", "r²SCAN single point (48 atoms, 80 k-points, cell with vacuum): 4 s on one H100 GPU.", "r²SCAN single point, 2 runs (16 atoms): 44 s (1,120 k-points) and 2.0 min (1,040 k-points) on 4 vCPUs (Intel Xeon).", "r²SCAN single point, 3 runs: from 18 s (16 atoms, 160 k-points, cell with vacuum) to 59 s (32 atoms, 96 k-points, cell with vacuum) on 16 vCPUs, summing to 98 s.", "Together these used 2.6 vCPU-hours and 8 s of an H100.", "These runs were for 3 cuts of its faces together."]}}